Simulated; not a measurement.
{"formula": "MgHfO3", "space_group": "R-3", "property": "lattice thermal conductivity", "of": {"temperature_K": 600}, "method": {"name": "the phonons' Boltzmann equation with three-phonon, four-phonon and isotope scattering, and wave-like tunnelling between branches, on forces from r²SCAN", "program": "The DFT code, phono3py 4.13 and FourPhonon 1.3, with our own scripts for the force constants", "known_error": "In our test of r²SCAN near 300 K on 7 crystals with such strongly damped phonons, it was typically a factor of 1.4 from the measured value, and mostly too low."}, "notes": ["The crystal is taken as perfectly ordered, and any mixing of its elements on one kind of site, as in a solid solution, would usually lower the conductivity, and greatly if their masses differ widely.", "The conductivity is a mean over directions, for the perfect lattice as it is at 0 K, whether or not that survives to this temperature.", "The force constants were fitted to the forces in 142 randomly displaced supercells, with Born charges found by perturbation theory with r²SCAN.", "The strongest bonds set the cubic forces' share, which says little of a loosely held atom.", "The carriers' medians are weighted by the heat that each mode carries, and that of the free path needn't be the product of the other two. These medians follow whichever modes still carry the heat, so more scattering can raise them.", "Branches are counted from the lowest at each wavevector.", "The phonons' mesh has 1,089 wavevectors, and a listed mode's share of the heat is that of all its equivalent wavevectors together. The modes nearest Γ also stand for the longer waves that the mesh misses, so their shares, and those of the lowest frequencies, depend on the mesh.", "Tunnelling between branches is in the conductivity, and is left out of the shares of the heat and of the medians.", "Wavevectors q are in the reciprocal axes of the conventional cell.", "The values leave out spin–orbit coupling.", "The remaining notes are on the crystal's structure and ground state.", "The gap in r²SCAN is typically 20 to 30% too narrow, by our tests."], "caution": "Some of these results are doubtful; see the notes after them.", "structure": {"cell": {"a": 5.303, "c": 14.121}, "sites": [["Mg", "6c", 0, 0, 0.145], ["Hf", "6c", 0, 0, 0.3564], ["O", "18f", 0.0057, 0.3028, 0.2513]], "relaxed_in": "r²SCAN", "starting_structure": "a calculated one from the Alexandria database"}, "values": {"conductivity_W_per_m_K": 4.3, "conductivity_by_axis_W_per_m_K": {"a": 4.3, "b": 4.3, "c": 4.2}, "isotopically_pure_conductivity_W_per_m_K": 4.3, "conductivity_in_100_nm_grains_W_per_m_K": 3.0, "conductivity_by_axis_within_one_100_nm_grain_W_per_m_K": {"a": 3.1, "b": 3.1, "c": 2.8}, "frequency_below_which_heat_is_carried_in_100_nm_grains_cm-1": {"50%": 77, "90%": 279}, "percent_of_heat_by_the_lowest_three_branches_in_100_nm_grains": 73, "lattice_thermal_diffusivity_mm2_per_s": 1.3, "isochoric_heat_capacity_MJ_per_m3_K": 3.35, "heat_carriers": {"median_free_path_nm": 34, "median_speed_km_per_s": 3.1, "median_lifetime_ps": 8.7, "percent_of_heat_capacity_that_carries_half_the_heat": 0.38}, "frequency_below_which_heat_is_carried_cm-1": {"50%": 59, "90%": 196}, "percent_of_heat_by_frequency_cm-1": {"0 to 50": 43, "50 to 100": 36, "100 to 150": 6, "150 to 200": 5, "200 to 250": 2, "250 to 300": 2, "300 to 350": 1, "over 350": 5}, "percent_of_heat_by_branch": {"1": 13, "2": 45, "3": 25, "4": 3, "5": 4, "6": 2, "7 to 30": 9}, "modes_that_carry_the_most_heat": [{"branch": 3, "at": "q = (1/11, 0, 0)", "equivalent_wavevectors": 6, "frequency_cm-1": 42, "speed_km_per_s": 6.2, "lifetime_ps": 25, "percent_of_heat": 8.3}, {"branch": 2, "at": "q = (1/11, 0, 1/3)", "equivalent_wavevectors": 6, "frequency_cm-1": 37, "speed_km_per_s": 3.5, "lifetime_ps": 64, "percent_of_heat": 6.8}, {"branch": 2, "at": "q = (1/11, 0, 0)", "equivalent_wavevectors": 6, "frequency_cm-1": 24, "speed_km_per_s": 3.6, "lifetime_ps": 60, "percent_of_heat": 6.6}, {"branch": 2, "at": "q = (0, 1/11, 1/3)", "equivalent_wavevectors": 6, "frequency_cm-1": 37, "speed_km_per_s": 3.5, "lifetime_ps": 45, "percent_of_heat": 4.8}, {"branch": 3, "at": "q = (0, 0, 1/3)", "equivalent_wavevectors": 2, "frequency_cm-1": 44, "speed_km_per_s": 5.4, "lifetime_ps": 32, "percent_of_heat": 3.8}, {"branch": 2, "at": "q = (2/11, −1/11, 1/3)", "equivalent_wavevectors": 6, "frequency_cm-1": 49, "speed_km_per_s": 3.3, "lifetime_ps": 26, "percent_of_heat": 2.0}, {"branch": 3, "at": "q = (1/11, 0, 1/3)", "equivalent_wavevectors": 6, "frequency_cm-1": 59, "speed_km_per_s": 5.4, "lifetime_ps": 7.3, "percent_of_heat": 1.9}, {"branch": 3, "at": "q = (0, 1/11, 1/3)", "equivalent_wavevectors": 6, "frequency_cm-1": 57, "speed_km_per_s": 5.2, "lifetime_ps": 6.5, "percent_of_heat": 1.5}], "heat_capacity_weighted_anharmonic_linewidth_percent_of_frequency": 4.1, "cubic_forces_at_classical_thermal_displacements_percent_of_harmonic": 20, "four_phonon_percent_of_heat_carrying_phonons_scattering": 8, "tunnelling_percent_of_conductivity": 12}, "ground_state": {"method": "r²SCAN", "program": "dft", "energy_above_hull_meV_per_atom": 56, "magnetic_order": "none"}, "notes_on_the_results": {"notes": ["The conductivity would be 8% higher without four-phonon scattering, and unchanged in the relaxation-time approximation.", "Our own correction for the longest sound waves, which phono3py's mesh samples poorly, gives 14% of the conductivity.", "The grains' walls are taken to scatter every phonon. The conductivity in grains includes 0.52 W/(m K) of tunnelling, which was calculated again with the walls' scattering added to the modes' widths. The values by axis within one grain include tunnelling.", "Tunnelling isn't calculated again for the mean values without four-phonon scattering and with one isotope of each element, but is held at 0.52 W/(m K).", "By the fitted force constants, the lowest optical mode at Γ is 131 cm⁻¹, moving the atoms mostly along c, with 97% of its kinetic energy on Hf; and the lowest mode of the waves that double the cell, at q = (0, 1/2, 1), is 78 cm⁻¹, moving the atoms mostly perpendicular to c, with 92% of its kinetic energy on Hf. A mode can be low because its atoms are heavy, so these shares needn't show which atom is held most loosely.", "At 600 K its phonons are strongly damped. Heat then also shifts their frequencies, which is left out, and can change the value by a third or more.", "A separate calculation of its harmonic spectrum, by frozen waves, found no imaginary mode at its own wavevectors.", "The remaining notes are on the crystal's structure and ground state.", "Another structure of this formula, one from Alexandria in space group R3c, lies 24 meV per atom below the crystal."]}, "run_times": {"this_property": ["Drawing of randomly displaced supercells: 1 s on 4 vCPUs (AMD EPYC).", "r²SCAN single point, 144 runs: from 11 s (30 atoms, 9 k-points) to 37 s (40 atoms, 12 k-points) on 4 vCPUs, summing to 51 min.", "r²SCAN single point, 2 runs (50 atoms, 12 k-points): 13 s each on 16 vCPUs (AMD EPYC).", "r²SCAN DFPT permittivity and Born charges with their ground state (10 atoms, 98 k-points, further k-points of its own for the field's response): 9 s on 16 vCPUs (AMD EPYC).", "phono3py and FourPhonon, phonon Boltzmann transport with three-phonon scattering and randomly sampled four-phonon processes, after a fit of force constants to given forces (10 atoms, 1,089 three-phonon q-points): 4.3 min on 16 vCPUs (AMD EPYC).", "Together these used 4.7 vCPU-hours."]}}